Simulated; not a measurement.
{"formula": "Li3Zn2SbO6", "space_group": "C2/m", "property": "Seebeck coefficient against doping and temperature", "of": {"carriers": "holes"}, "method": {"name": "Boltzmann equation at a constant relaxation time, on r²SCAN's bands with spin–orbit coupling", "program": "The DFT code and BoltzTraP2 26.3.1", "known_error": "In our only tests with gaps over 1 eV in r²SCAN, on three oxides and TiCoSb, whose gaps reach 2.2 eV, it fell short of all 14 measured coefficients, typically by a third."}, "notes": ["BoltzTraP2 interpolated the bands from 339 k-points that symmetry leaves distinct, and misses further points near the edges by about 2 meV.", "Each mass is that of one parabolic band with as many holes and the same conductivity or Seebeck coefficient.", "The values without an axis are for grains of all orientations side by side. In so low a symmetry the axes are the conductivity's principal ones, which are found anew at each doping and temperature.", "While one sign of carrier conducts, the coefficient depends on how the relaxation time changes with energy, and not on its length. The second set of values has scattering in proportion to the density of states, which in doped crystals missed measurements by more, nearly always falling short, and sometimes had the wrong sign.", "Doping only moves the Fermi level in the static crystal's bands, which is crude at 10²¹ per cm³. Phonon drag and polarons are left out, and whether the crystal can be so doped or so heated isn't calculated.", "The remaining notes are on the crystal's structure and ground state.", "The gap in r²SCAN is typically 20 to 30% too narrow, by our tests."], "caution": "Some of these results are doubtful; see the notes after them.", "structure": {"cell": {"a": 5.246, "b": 9.035, "c": 5.181, "beta": 110.21}, "sites": [["Li", "2a", 0, 0, 0], ["Li", "4g", 0, 0.329, 0], ["Zn", "4h", 0, 0.1664, 0.5], ["Sb", "2d", 0, 0.5, 0.5], ["O", "4i", 0.263, 0, 0.7284], ["O", "8j", 0.235, 0.3425, 0.7356]], "relaxed_in": "r²SCAN", "starting_structure": "a calculated one from the Materials Project"}, "values": {"net_doping_per_cm3": [1e+18, 1e+19, 1e+20, 1e+21], "seebeck_coefficient_microvolt_per_K": {"300 K": [723, 526, 332, 166], "600 K": [840, 642, 444, 253], "900 K": [888, 690, 492, 296]}, "seebeck_coefficient_with_scattering_by_density_of_states_microvolt_per_K": {"300 K": [611, 413, 222, 70], "600 K": [750, 552, 355, 175], "900 K": [831, 633, 435, 247]}, "seebeck_coefficient_by_axis_microvolt_per_K": {"best conducting": {"300 K": [699, 501, 307, 178], "600 K": [845, 646, 449, 256], "900 K": [891, 693, 495, 299]}, "second": {"300 K": [745, 547, 353, 139], "600 K": [816, 618, 420, 232], "900 K": [878, 680, 482, 288]}, "third": {"300 K": [736, 539, 347, 191], "600 K": [865, 667, 469, 276], "900 K": [895, 697, 498, 300]}}, "conductivity_over_relaxation_time_1e18_per_ohm_m_s": {"300 K": [0.011, 0.11, 1.0, 8.8], "600 K": [0.0071, 0.071, 0.7, 6.6], "900 K": [0.0057, 0.057, 0.57, 5.5]}, "conductivity_over_relaxation_time_by_axis_1e18_per_ohm_m_s": {"best conducting": {"300 K": [0.014, 0.14, 1.3, 11], "600 K": [0.0083, 0.083, 0.83, 8.0], "900 K": [0.0069, 0.069, 0.68, 6.7]}, "second": {"300 K": [0.011, 0.11, 1.1, 10], "600 K": [0.0074, 0.074, 0.73, 6.6], "900 K": [0.0055, 0.055, 0.55, 5.2]}, "third": {"300 K": [0.0069, 0.069, 0.67, 5.7], "600 K": [0.0055, 0.055, 0.55, 5.3], "900 K": [0.0048, 0.048, 0.48, 4.7]}}, "fermi_level_below_the_valence_band_top_eV": {"300 K": [-0.15, -0.09, -0.02, 0.05], "600 K": [-0.37, -0.25, -0.13, -0.01], "900 K": [-0.62, -0.44, -0.26, -0.08]}, "conductivity_mass_in_electron_masses": {"300 K": [2.6, 2.6, 2.7, 3.2], "600 K": [4.0, 4.0, 4.0, 4.3], "900 K": [4.9, 4.9, 4.9, 5.1]}, "seebeck_mass_in_electron_masses": {"300 K": [5.9, 6.0, 6.1, 7.1], "600 K": [7.3, 7.3, 7.3, 7.5], "900 K": [7.1, 7.1, 7.1, 7.1]}, "highest_power_factor_over_relaxation_time_1e10_W_per_m_K2_s": {"300 K": 24, "600 K": 42, "900 K": 48}, "doping_at_that_power_factor_per_cm3": {"300 K": 1e+21, "600 K": 1e+21, "900 K": 1e+21}, "seebeck_coefficient_at_that_power_factor_microvolt_per_K": {"300 K": 166, "600 K": 253, "900 K": 296}, "gap_of_these_bands_eV": 3.38}, "ground_state": {"method": "r²SCAN", "program": "dft", "energy_above_hull_meV_per_atom": 13, "magnetic_order": "none"}, "notes_on_the_results": {"notes": ["The bands have a gap of 3.38 eV, against a gap of 3.38 eV without spin–orbit coupling.", "Within 0.3 eV of their top, the valence bands have maxima at a point near k = (0.36, 0, −0.61) (2 valleys), at the zone-boundary point k = (0, 1, 0) (one valley, 0.02 eV lower), at the zone-boundary point k = (0, 0, 0.5) (one valley, 0.18 eV lower), at a point near k = (0.17, 1, −0.14) (2 valleys, 0.18 eV lower) and further off at other points. Here k is in the reciprocal axes of the conventional cell. Valleys with a barrier of under 15 meV between them count as one.", "The highest power factor is sought among the dopings of 10¹⁷ to 10²¹ per cm³ that give the coefficient the carriers' own sign, and leave the Fermi level within 0.5 eV of the gap. At 300, 600 and 900 K it is still rising at one of those limits."]}, "run_times": {"this_property": ["r²SCAN+SOC single point with band energies, 3 runs (12 atoms, 100 k-points): from 12 s (bands at 100 k-points) to 19 s (bands at 247 k-points) on 16 vCPUs (AMD EPYC), summing to 44 s.", "BoltzTraP2, band interpolation and Boltzmann transport (12 atoms, 7 bands, 339 irreducible k-points): 9 s on 4 vCPUs (AMD EPYC).", "BoltzTraP2, band interpolation and search for valleys (12 atoms, 7 bands, 339 irreducible k-points): 6 s on 4 vCPUs (AMD EPYC).", "Together these used 13 vCPU-minutes."]}}